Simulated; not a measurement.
{"formula": "FeRhPd2", "space_group": "Pmmn", "property": "electric field gradients and quadrupole couplings", "method": {"name": "r²SCAN", "program": "our DFT code", "known_error": "In our tests on 74 crystals, none a known magnet or with a U, 83 quadrupole couplings lay typically 10% from the measured ones, but small ones can be far off, and in four salts with nearly degenerate d orbitals Fe's Mössbauer splittings were mostly 1.6 to 3 times too large."}, "notes": ["The gradients are for atoms at rest. Vzz is the tensor's principal value of largest size. A coupling is the size of eQVzz/h, for the isotope's tabulated quadrupole moment Q (Stone, IAEA, INDC(NDS)-0833, 2021).", "The gradient at Pd is what is left of large parts that cancel. In our repeats of gradients over 0.3 × 10²¹ V/m² that passed our other checks, our DFT code's and VASP's sizes differed by over a quarter at 3 of 36 sites of Pd and 12 of 55 of Pt.", "The gradients are those of the magnetic state, whose order, uneven filling of the orbitals or slight distortion can give a site a gradient or an asymmetry that the structure's symmetry forbids. Where it makes a site's atoms differ, the largest is given. An NQR line leaves out the hyperfine field of that order, which would split it.", "The remaining notes are on the crystal's structure and ground state.", "r²SCAN puts the magnetic metals Cr, Fe and Co too low in energy beside many of their compounds, so one that has been made can seem unstable, most of all where that element is among its competing phases.", "r²SCAN can give a metal moments that are too large, or that the real one lacks, and can choose the wrong order."], "caution": "Some of these results are doubtful; see the notes after them.", "values": {"sites": {"Fe": {"Vzz_1e21_V_per_m2": 1.01, "asymmetry": 0.31}, "Rh": {"Vzz_1e21_V_per_m2": -3.29, "asymmetry": 0.46}, "Pd": {"Vzz_1e21_V_per_m2": 1.48, "asymmetry": 0.07, "Vzz_axis": "at 36° to its shortest bond (to Pd)", "isotope": "105Pd", "quadrupole_coupling_size_MHz": 23.6, "highest_NQR_line_MHz": 7.08}}}, "structure": {"origin_choice": 2, "cell": {"a": 4.397, "b": 5.395, "c": 4.774}, "sites": [["Fe", "2a", 0.25, 0.25, 0.1582], ["Rh", "2b", 0.25, 0.75, 0.1598], ["Pd", "4e", 0.25, 0.001, 0.6665]], "relaxed_in": "r²SCAN", "starting_structure": "a calculated one from the Alexandria database"}, "ground_state": {"method": "r²SCAN", "program": "our DFT code", "energy_above_hull_meV_per_atom": 74, "magnetic_order": "ferromagnetic"}, "notes_on_the_results": {"notes": ["Among the atoms of Pd, Vzz lies along 2 different directions.", "By Löwdin's projections, Pd's d orbitals hold 9.28 electrons, and dxy + dx²−y² − (dxz + dyz)/2 − dz² is +0.02, with z along the axis of Vzz. These counts move charge from anions to cations, so they compare only between sites with like neighbours, and to about 0.03 electron. A positive imbalance makes Vzz more positive, but uneven p orbitals, which aren't counted, often outweigh it.", "At Fe and Rh, a coarser mesh of k-points may change the gradient by up to a quarter, or by 0.04 × 10²¹ V/m² where it is small.", "The remaining notes are on the crystal's structure and ground state.", "The ground state leaves out spin–orbit coupling, which is strong on Rh, and can change or remove the moments, and with them the order and any gap."]}, "run_times": {"this_property": ["Our DFT code, r²SCAN single point with electric field gradients, 2 runs (8 atoms, spin-polarised): 45 s (1,620 k-points) and 2.5 min (3,432 k-points) on 16 vCPUs.", "Our DFT code, r²SCAN single point (8 atoms, 784 k-points, spin-polarised): 46 s on 16 vCPUs (Intel Xeon).", "Together these used 64 vCPU-minutes."]}}